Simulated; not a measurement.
{"formula": "Pt6AuZn5", "space_group": "Immm", "property": "orbital make-up of the electronic states", "method": {"name": "r²SCAN, with Löwdin's projections of the states", "program": "our DFT code", "known_error": "In our tests on 61 crystals, our DFT code and VASP agreed within 0.05 eV on a centre and 1 point on a share nine times in ten, but another choice of orbitals often changes a share by 10 to 60% of itself, and typically moves a centre by 0.1 eV, or by 0.3 for an early metal's d and 0.7 for a metal's p."}, "notes": ["Our DFT code projects the states on free atoms' orbitals, made orthogonal by Löwdin's method, and our own script averages over energy, so counts and shares are approximate.", "A shell's centre is the mean energy of the middle 80% of its filled states, over all its element's atoms, and its marks are the means around their 10% and 90% points. Its count includes its share of the bonds, so a formally empty shell has one too.", "In our tests against measurement (in arXiv:1505.05245 and arXiv:2007.11150), r²SCAN put the d states of Zn and Cd 1.6 to 3.2 eV too high.", "Energies are from the Fermi level, and states are counted down to −12 eV, or −17 for Zn 3d. A shell may have gaps between its marks, so its centre is a mean and needn't be a level. Weight in a distant band can pull a mark far out, and the centre too.", "Densities of states are of both spins, and are converged to about 5%, except beside narrow peaks and in dips. Those at the Fermi level are averaged over about 0.1 eV, so beside a steep edge they take in its tail.", "These states are calculated without spin–orbit coupling, which would split Au 5d and Pt 5d."], "caution": "Some of these results are doubtful; see the notes after them.", "structure": {"cell": {"a": 4.05, "b": 7.166, "c": 12.029}, "sites": [["Pt", "4g", 0, 0.2716, 0], ["Pt", "8l", 0, 0.2359, 0.3301], ["Au", "2b", 0, 0.5, 0.5], ["Zn", "2c", 0.5, 0.5, 0], ["Zn", "4i", 0, 0, 0.1588], ["Zn", "4j", 0.5, 0, 0.3265]], "relaxed_in": "r²SCAN", "starting_structure": "a calculated one from the Alexandria database"}, "values": {"filled_shells": {"Pt 5d": {"electrons_per_atom": 9.3, "centre_eV": -3.15, "lower_mark_eV": -6.0, "upper_mark_eV": -1.3}, "Au 5d": {"electrons_per_atom": 9.7, "centre_eV": -4.64, "lower_mark_eV": -6.5, "upper_mark_eV": -1.9}, "Zn 3d": {"electrons_per_atom": 10.0, "centre_eV": -7.28, "lower_mark_eV": -7.7, "upper_mark_eV": -6.1}}, "states_at_the_fermi_level_per_eV_per_atom": 0.24, "mean_states_per_eV_per_atom_in_ranges_from_the_fermi_level": {"−1.5 to 0 eV": 0.6, "−0.3 to 0 eV": 0.27, "0 to 0.3 eV": 0.24, "0 to 1.5 eV": 0.23}, "shares_at_the_fermi_level_percent": {"Pt 5d": 46, "Au 5d": 4, "Zn 3d": 1, "the rest": 49}, "states_at_the_fermi_level_per_eV_per_atom_of_its_element": {"Pt 5d": 0.22, "Au 5d": 0.11, "Zn 3d": 0.008}}, "ground_state": {"method": "r²SCAN", "program": "our DFT code", "energy_above_hull_meV_per_atom": 11, "magnetic_order": "none"}, "notes_on_the_results": {"notes": ["Within 1.5 eV of the Fermi level the density of states, per eV and atom and averaged over about 0.1 eV, is highest (1.35) at the lower end of that range. Within 1.5 eV of the Fermi level it is lowest (0.18) at +0.90 eV.", "The rest of the states lies in shells that aren't named, such as most elements' outer s, or in no orbital, as between the atoms. At the Fermi level it is so large that the named shells are a poor description. Most metals' empty p shells aren't projected on, so their neighbours' counts and shares take in part of that weight."]}, "run_times": {"this_property": ["Our DFT code, r²SCAN single point with density of states (12 atoms, 9×9×9 k-mesh, 17×17×17 k-mesh for the density of states): 66 s on 16 vCPUs (AMD EPYC)."]}}